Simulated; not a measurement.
{"formula": "SrGeO3", "space_group": "C2/c", "property": "core-level binding energy in X-ray photoemission", "of": {"line": "O 1s"}, "method": {"name": "HSE06 without the valence electrons' spin–orbit coupling, with a core electron taken out of one atom in a supercell of 90 atoms, and the valence electrons relaxed (ΔSCF)", "program": "dft", "known_error": "In our tests without moments, this calculation in HSE06 missed 25 measured lines of B to Ti by 0.45 eV on average, mostly on the low side."}, "notes": ["The hole leaves the supercell charged. The DFT code adds 0.64 eV for its periodic images, with the electrons' permittivity of 2.8 to 3.0 that it gives in r²SCAN.", "Counted from the valence band's top, an energy tells as much of that top as of the atom's charge, and a spectrum that is counted from the Fermi level would lie higher.", "The sites of O are numbered as the structure lists them, and a value without a site is the mean over its atoms.", "The energies are the calculation's own, with no measured line to set their scale. In the supercell, the DFT code's search for a lower state of the electrons was off. Satellites, vibrations and surfaces are left out.", "The remaining notes are on the crystal's structure and ground state.", "The gap in r²SCAN is typically 20 to 30% too narrow, by our tests."], "values": {"binding_energy_from_the_valence_band_top_eV": 526.9, "binding_energy_from_the_valence_band_top_by_site_eV": {"O1": 527.69, "O2": 526.49, "O3": 527.69, "O4": 526.55, "O5": 526.47}, "counted_from": "the valence band's top"}, "structure": {"cell": {"a": 12.562, "b": 7.273, "c": 11.265, "beta": 111.34}, "sites": [["Sr", "4c", 0.25, 0.25, 0], ["Sr", "8f", 0.0858, 0.2437, 0.4993], ["Ge", "4e", 0, 0.8433, 0.25], ["Ge", "8f", 0.1295, 0.4525, 0.2463], ["O", "4e", 0, 0.3504, 0.25], ["O", "8f", 0.0506, 0.0612, 0.899], ["O", "8f", 0.1161, 0.3011, 0.7486], ["O", "8f", 0.1251, 0.4066, 0.0951], ["O", "8f", 0.2276, 0.4038, 0.3944]], "relaxed_in": "r²SCAN", "starting_structure": "a measured one from the Crystallography Open Database"}, "ground_state": {"method": "r²SCAN", "program": "dft", "energy_above_hull_meV_per_atom": 0, "magnetic_order": "none"}, "notes_on_the_results": {"notes": ["The same calculation in plain r²SCAN gives a mean of 528.40 eV. Part of that difference is the core's own, and alike in all of the element's crystals."]}, "run_times": {"this_property": ["HSE06 single point (30 atoms, 15 k-points): 95 s on 16 vCPUs (AMD EPYC).", "r²SCAN DFPT permittivity and Born charges with their ground state (30 atoms, 24 k-points, 96-point k-mesh for the field's response in a reduced basis): 8.4 min on 16 vCPUs (AMD EPYC).", "pydefect, image-charge correction: 2 s on 4 vCPUs (Intel Xeon).", "HSE06 ΔSCF core-level binding energy from a ground state and a spin-polarised core-hole run, 5 runs (90 atoms, 5 k-points): 32 to 44 min each on 32 vCPUs, summing to 3.3 h.", "r²SCAN single point (30 atoms, 15 k-points): 8 s on 4 vCPUs (AMD EPYC).", "r²SCAN ΔSCF core-level binding energy from a ground state and a spin-polarised core-hole run, 5 runs (90 atoms, 5 k-points): 82 s to 1.8 min each on 16 vCPUs (AMD EPYC), summing to 7.8 min.", "Together these used 110 vCPU-hours."]}}